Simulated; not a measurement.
{"formula": "K2MgUTe4", "space_group": "P2/m", "property": "magnetic ground state among collinear orders", "method": {"name": "r²SCAN+rVV10", "program": "dft", "known_error": "On compounds of Ce, Yb and the actinides in our tests, it told rightly whether a magnet has a net moment or is an antiferromagnet in 29 of 41, and gave moments to 30 of 43 that have no magnetic order. Its competing phases and elements may have used any of our builds. Put on one zero, their energies agreed within 0.13 meV per atom in nine of ten, but about one magnetic run in fifty ended in another state."}, "notes": ["The moments are spins alone, and a site's is that within a sphere whose radius is about 0.4 of its atom's shortest bond.", "A label such as Te1 counts that element's sites, in the structure's order.", "The values with spin–orbit coupling rest on a further run, with no atom moved and the spins started along c. All the others leave it out. A small change in an actinide's spin doesn't show that the coupling matters little.", "The polarisation is averaged over about 0.1 eV.", "A partly filled 5f shell has several states in r²SCAN, and a calculation can end in one that is up to 0.1 eV per atom above the lowest, with another gap and another ranking of the magnetic orders. In our tests, r²SCAN's volumes for metals with moments on uranium ran from 4% too small to 7% too large.", "The moments on uranium are the spins alone, without the orbital moment, which opposes the spin and is usually as large or larger. The real moments on uranium, and their order, may be quite different, and in many such metals they vanish.", "r²SCAN+rVV10 can give a metal moments that are too large, or that the real one lacks, and can choose the wrong order."], "caution": "Some of these results are doubtful; see the notes after them.", "structure": {"cell": {"a": 7.595, "b": 4.459, "c": 8.503, "beta": 108.03}, "sites": [["K", "1a", 0, 0, 0], ["K", "1e", 0.5, 0.5, 0], ["Mg", "1f", 0, 0.5, 0.5], ["U", "1g", 0.5, 0, 0.5], ["Te", "2m", 0.2296, 0, 0.701], ["Te", "2n", 0.2616, 0.5, 0.2879]], "relaxed_in": "r²SCAN+rVV10", "starting_structure": "a calculated one from the Alexandria database"}, "values": {"magnetic_order": "ferromagnetic", "kind_of_order_is_decided_in_this_method": false, "net_moment_μB_per_formula_unit": 2.0, "magnetisation_T": 0.085, "site_moments_μB": {"U": 2.22, "Te1": -0.07, "Te2": -0.08}, "spin_polarisation_at_fermi_level_percent": 100, "whole_band_gap_of_the_insulating_spin_eV": 2.07, "with_spin_orbit": {"sizes_of_spin_moments_μB": {"U": 2.07}, "net_spin_moment_μB_per_formula_unit": 1.93}, "without_it_on_the_same_k_points": {"sizes_of_spin_moments_μB": {"U": 2.22}, "net_spin_moment_μB_per_formula_unit": 2.0}, "list_of_orders": [{"order": "spins opposed in none of the U–U pairs at 4.46 Å, all at 7.60 Å and all at 8.50 Å", "energy_meV_per_magnetic_atom": -7.8}, {"order": "spins opposed in none of the U–U pairs at 4.46 Å, none at 7.60 Å and all at 8.50 Å", "energy_meV_per_magnetic_atom": -0.1}, {"order": "parallel spins", "energy_meV_per_magnetic_atom": 0}, {"order": "spins opposed in none of the U–U pairs at 4.46 Å, all at 7.60 Å and none at 8.50 Å", "energy_meV_per_magnetic_atom": 3.1}, {"order": "spins opposed in all of the U–U pairs at 4.46 Å, none at 7.60 Å and all at 8.50 Å", "energy_meV_per_magnetic_atom": 3.7}]}, "ground_state": {"method": "r²SCAN+rVV10", "program": "dft", "energy_above_hull_meV_per_atom": 18}, "notes_on_the_results": {"notes": ["By their coarse meshes of k-points, the list's energies can be several meV off.", "The magnetic order is undecided, since the lowest states are too close to rank with confidence. One of them has opposed spins and no net moment, and the values are for another.", "This is the lowest state found from nine collinear starts. The list's distances and energies, per U, are from rougher runs with fewer k-points, on the structure relaxed from parallel spins. With the two compared states relaxed and with the full k-points, the best other state lies 3.3 meV per U higher. The list leaves out further states, from +3.7 up.", "It is a half-metal, with its gap in the minority spin. DFT can miss strong correlation in the 5f bands of uranium, so the real states at the Fermi level may be quite different."]}}